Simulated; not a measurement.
{"formula": "YZnAl3", "space_group": "I4mm", "property": "plasma frequency and Fermi velocity", "method": {"name": "r²SCAN", "program": "The DFT code and BoltzTraP2 26.3.1", "known_error": "In our tests on 28 metals, its plasma frequencies missed the measured ones by 13% in the median and were mostly too high, most of all in the magnets Fe and FeSn, at 1.7 and 2.6 times the measured."}, "notes": ["BoltzTraP2 interpolated the bands from 3434 irreducible k-points. The sums over the Fermi surface are at 300 K, without spin–orbit coupling. The plasma frequency is Drude's, unscreened. All electrons are taken to have one mean free path λ, which isn't calculated. Correlations that make electrons heavier are left out."], "values": {"plasma_frequency_eV": 3.89, "rms_fermi_velocity_1e5_m_per_s": 5.77, "resistivity_times_mean_free_path_1e-16_ohm_m2": 20.1, "lowest_plasma_frequency_eV": 3.81, "highest_plasma_frequency_eV": 3.93, "resistivity_times_mean_free_path_along_best_axis_1e-16_ohm_m2": 19.8, "resistivity_times_mean_free_path_along_worst_axis_1e-16_ohm_m2": 20.7}, "structure": {"cell": {"a": 4.141, "c": 10.963}, "sites": [["Y", "2a", 0, 0, 0], ["Zn", "2a", 0, 0, 0.3894], ["Al", "2a", 0, 0, 0.6073], ["Al", "4b", 0, 0.5, 0.2554]], "relaxed_in": "r²SCAN", "starting_structure": "a calculated one from the Alexandria database"}, "ground_state": {"method": "r²SCAN", "program": "dft", "energy_above_hull_meV_per_atom": 33, "magnetic_order": "none"}, "notes_on_the_results": {"notes": ["The plasma frequency is 3.93 eV in the ab plane and 3.81 along c, with a root mean square of 3.89. On their own k-mesh, these sums have 0.33 states per eV and atom at the Fermi level.", "The resistivity times λ is 19.8 × 10⁻¹⁶ Ω m² in the ab plane and 20.7 along c, with a harmonic mean of 20.1."]}, "run_times": {"this_property": ["r²SCAN single point with band energies, 6 runs (5 atoms, 512 k-points): from 12 s (bands at 89 k-points) to 19 s (bands at 320 k-points) on 4 vCPUs (AMD EPYC), summing to 96 s.", "r²SCAN single point with band energies, 3 runs (5 atoms, 512 k-points): from 7 s (bands at 525 k-points) to 21 s (bands at 3,434 k-points) on 16 vCPUs (AMD EPYC), summing to 37 s.", "BoltzTraP2, band interpolation and Boltzmann transport, 4 runs (5 atoms): from 8 s (3 bands, 89 irreducible k-points) to 16 s (4 bands, 1,237 irreducible k-points) on 4 vCPUs (AMD EPYC), summing to 42 s.", "BoltzTraP2, band interpolation and Boltzmann transport (5 atoms, 4 bands, 3,434 irreducible k-points): 70 s on 32 vCPUs (AMD EPYC).", "Together these used 56 vCPU-minutes."]}}